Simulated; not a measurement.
{"formula": "Y3IrO6", "space_group": "R-3", "property": "surface energy and band edges", "of": {"face": "(0 0 0 1)", "terminations": ["3 O, with 3 O at 0.38 Å and 3 Y at 0.78 Å beneath it as cut", "Ir, with 3 O at 0.68 Å beneath it as cut"]}, "method": {"name": "r²SCAN on a slab", "program": "dft"}, "notes": ["The cut breaks 14.8 Y–O (2.21 to 2.99 Å) and 3.7 Ir–O (2.07 Å) bonds per nm², for the two new faces together.", "The slab's two sides differ, so its energy and stress are their means, and any pair of numbers is in the order of the terminations.", "The slab is bare and stoichiometric. A learned potential (PET-OMat) chose its cut.", "The values leave out spin–orbit coupling.", "The remaining notes are on the crystal's structure and ground state.", "In our tests on compounds of Rh, Ir, Pd, Pt or Au with oxygen or a halogen, the gap in r²SCAN was typically 30 to 50% narrower than HSE06's, which may itself be too wide.", "With spin–orbit coupling a gap in r²SCAN is usually too narrow, so it needn't be nearer the real one than the gap without."], "caution": "Some of these results are doubtful; see the notes after them.", "structure": {"cell": {"a": 9.669, "c": 9.996}, "sites": [["Y", "18f", 0.0464, 0.267, 0.1865], ["Ir", "3a", 0, 0, 0], ["Ir", "3b", 0, 0, 0.5], ["O", "18f", 0.0305, 0.197, 0.8939], ["O", "18f", 0.0366, 0.2094, 0.4017]], "relaxed_in": "r²SCAN", "starting_structure": "a calculated one from the Alexandria database", "slab": {"atoms": 120, "thickness_A": 20.0, "surface_cell": {"a": 9.67, "b": 9.67, "gamma": 60.0}}}, "values": {"mean_surface_energy_J_per_m2": null, "ionisation_energy_eV": null, "electron_affinity_eV": null}, "ground_state": {"method": "r²SCAN", "program": "dft", "energy_above_hull_meV_per_atom": 78, "magnetic_order": "none"}, "notes_on_the_results": {"notes": ["As cut, the slab has an electric field inside, from a polar cut or from charge that passes between its sides, and it wasn't relaxed. Another termination of this face needn't have one. Such a field tilts a slab's levels, and makes its energy depend on its thickness. So its figures are unreliable, and none is given as a value."], "on_the_method": {"known_error": "None applies, since it gives no value."}}, "run_times": {"this_property": ["The learned potential PET-OMat, first guess at the structure, which DFT may not use (20 atoms): 10 s on 4 vCPUs (AMD EPYC).", "The learned potential PET-OMat, screening and relaxations of candidate slabs, 5 runs: from 8 s (at most 128 atoms) to 7.6 min (at most 128 atoms, 13 faces) on 16 vCPUs, summing to 15 min.", "r²SCAN single point, 7 runs: from 6 s (20 atoms, 4×4×4 k-mesh) to 4.5 min (120 atoms, 9 k-points, cell with vacuum) on 4 vCPUs, summing to 17 min.", "r²SCAN single point, 13 runs: from 6 s (40 atoms, 32 k-points) to 17 min (200 atoms, 24 k-points, cell with vacuum) on 16 vCPUs, summing to 64 min.", "r²SCAN single point, 3 runs: from 4 s (20 atoms, 720 k-points) to 9 s (60 atoms, 81 k-points, cell with vacuum) on one H100 GPU, summing to 20 s.", "r²SCAN relaxation in a fixed cell, 9 runs (cell with vacuum): from 39 s (80 atoms, 6 k-points, 9 steps) to 11 min (180 atoms, 12 k-points, 7 steps) on 16 vCPUs, summing to 41 min.", "r²SCAN single point with band energies, 3 runs (cell with vacuum): from 6.2 min (200 atoms, 24 k-points, bands at 14 k-points) to 9.9 min (120 atoms, 45 k-points, bands at 17 k-points) on 16 vCPUs, summing to 24 min.", "r²SCAN single point with band energies (20 atoms, 54 k-points, bands at 1 k-point): 11 s on 4 vCPUs (Intel Xeon Platinum 8488C).", "HSE06 single point with band energies (20 atoms, 54 k-points, bands at 1 k-point): 17 s on 16 vCPUs (AMD EPYC).", "HSE06 single point, 2 runs (cell with vacuum): 8.2 min (80 atoms, 8 k-points) and 18 min (120 atoms, 4 k-points) on 16 vCPUs.", "Together these used 47 vCPU-hours and 20 s of an H100.", "These runs were for 6 cuts of its faces together."]}}